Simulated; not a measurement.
{"series": "Binding of L, with a charge of −1, to give Ti(IV) with 3 × L, at a net charge of +1", "what_changes": "the ligand L", "about": "These values are gathered from the members' own records, and the series may have further members that aren't given here. A pair of members is compared in the methods that have both. The methods disagree on it if two put it in opposite orders, each by more than any stated margin, and it's otherwise too close to tell if one is within that margin. Signs are counted likewise. A percentage is null where the mean size is within the margin. Agreement between methods doesn't show that they're right.", "quantities": [{"quantity": "log₁₀ K of binding, with 12 outer waters", "methods_and_checks": ["Single points in def2-TZVPD and SMD water, with any CCSD(T) in a local approximation (DLPNO) and near its basis limit, on B3LYP-D4's structures and vibrations of the lowest forms that a learned potential proposed, at 25 °C. Any CCSD(T) has ωB97M-V's outer waters. All methods share their arrangements, which scatter by about 6 kJ/mol a solute, so small differences between members may be chance. Against 553 binding constants that were measured, or follow from measured constants, ωB97M-V's values with 12 outer waters were 2.5 powers of ten off on average (50% of their mean size), with a mean error of +1.8. The other methods' average misses were: PBE0-D3(BJ) 3.3, r²SCAN-D4 2.9, CCSD(T) 2.5 (on 131). Between like-charged cases that differ only in the ion or the ligand, the 2741 changes were off by 67% of their measured mean size, and 92% of the 1754 of a power of ten or more had the right sign. Within one oxidation state, the 2708 changes were off by 67% of their measured mean size, and 92% of the 1736 of a power of ten or more had the right sign. The check of ωB97M-V, whose marks were 2 powers of ten, 50% and 85%, was missed.", "The local approximation can err more for a metal's oxo ions than for other species. On seven such reactions it was within 0.04 eV of canonical CCSD(T) for four, and off by 1.0, 2.2 and 2.3 powers of ten for the rest, the last being for HMnO₄'s pKa with no outer waters, which it puts at −2.0 against the canonical −4.3 (about 50% off)."], "members": [{"member": "chloride, as Cl⁻", "note": "[TiCl₂(H₂O)₄]²⁺ + Cl⁻ ⇌ [TiCl₃(H₂O)₃]⁺ + H₂O.", "ωB97M-V": 2.1, "PBE0-D3(BJ)": 1.5, "r²SCAN-D4": 1.1, "CCSD(T)": 3.8}, {"member": "fluoride, as F⁻", "note": "[TiF₂(H₂O)₄]²⁺ + F⁻ ⇌ [TiF₃(H₂O)₃]⁺ + H₂O.", "ωB97M-V": 7.1, "PBE0-D3(BJ)": 6.6, "r²SCAN-D4": 5.9, "CCSD(T)": 8.4}], "agreement": {"margin": 0.5, "all methods": {"on_each_member's_sign": {"agree": 2, "disagree": 0}, "on_each_pair's_order": {"agree": 1, "disagree": 0}}, "PBE0-D3(BJ) against ωB97M-V": {"on_each_member's_sign": {"agree": 2, "disagree": 0}, "on_each_pair's_order": {"agree": 1, "disagree": 0}, "mean_difference": -0.55, "mean_absolute_difference_as_percent_of_the_mean_size": 12.0, "mean_absolute_difference_in_changes_between_members_as_percent_of_their_mean_size": 2.0}, "r²SCAN-D4 against ωB97M-V": {"on_each_member's_sign": {"agree": 2, "disagree": 0}, "on_each_pair's_order": {"agree": 1, "disagree": 0}, "mean_difference": -1.1, "mean_absolute_difference_as_percent_of_the_mean_size": 23.9, "mean_absolute_difference_in_changes_between_members_as_percent_of_their_mean_size": 4.0}, "CCSD(T) against ωB97M-V": {"on_each_member's_sign": {"agree": 2, "disagree": 0}, "on_each_pair's_order": {"agree": 1, "disagree": 0}, "mean_difference": 1.5, "mean_absolute_difference_as_percent_of_the_mean_size": 32.6, "mean_absolute_difference_in_changes_between_members_as_percent_of_their_mean_size": 8.0}}}, {"quantity": "log₁₀ K of binding, with no outer waters", "methods_and_checks": ["Single points in def2-TZVPD and SMD water, with any CCSD(T) in a local approximation (DLPNO) and near its basis limit, on B3LYP-D4's structures and vibrations of the lowest forms that a learned potential proposed, at 25 °C. Each species' form was chosen by ωB97M-V, allowing for outer waters, and so needn't be its lowest without them, or in another method. Against 553 binding constants that were measured, or follow from measured constants, ωB97M-V's values with no outer waters were 9.3 powers of ten off on average (185% of their mean size), with a mean error of +9.3. The other methods' average misses were: PBE0-D3(BJ) 10.0, r²SCAN-D4 10.1, LC-ωPBE-D3(BJ) 10.4, CCSD(T) 9.1 (on 188). Between like-charged cases that differ only in the ion or the ligand, the 2741 changes were off by 121% of their measured mean size, and 93% of the 1754 of a power of ten or more had the right sign. Within one oxidation state, the 2708 changes were off by 120% of their measured mean size, and 93% of the 1736 of a power of ten or more had the right sign. The check of ωB97M-V, whose marks were 2 powers of ten, 50% and 85%, was missed.", "The local approximation can err more for a metal's oxo ions than for other species. On seven such reactions it was within 0.04 eV of canonical CCSD(T) for four, and off by 1.0, 2.2 and 2.3 powers of ten for the rest, the last being for HMnO₄'s pKa with no outer waters, which it puts at −2.0 against the canonical −4.3 (about 50% off)."], "members": [{"member": "chloride, as Cl⁻", "note": "[TiCl₂(H₂O)₄]²⁺ + Cl⁻ ⇌ [TiCl₃(H₂O)₃]⁺ + H₂O.", "ωB97M-V": 15.4, "PBE0-D3(BJ)": 16.6, "r²SCAN-D4": 16.5, "LC-ωPBE-D3(BJ)": 15.9, "CCSD(T)": 17.1}, {"member": "fluoride, as F⁻", "note": "[TiF₂(H₂O)₄]²⁺ + F⁻ ⇌ [TiF₃(H₂O)₃]⁺ + H₂O.", "ωB97M-V": 31.5, "PBE0-D3(BJ)": 31.6, "r²SCAN-D4": 32.8, "LC-ωPBE-D3(BJ)": 30.8, "CCSD(T)": 32.8}], "agreement": {"margin": 0.5, "all methods": {"on_each_member's_sign": {"agree": 2, "disagree": 0}, "on_each_pair's_order": {"agree": 1, "disagree": 0}}, "PBE0-D3(BJ) against ωB97M-V": {"on_each_member's_sign": {"agree": 2, "disagree": 0}, "on_each_pair's_order": {"agree": 1, "disagree": 0}, "mean_difference": 0.65, "mean_absolute_difference_as_percent_of_the_mean_size": 2.8, "mean_absolute_difference_in_changes_between_members_as_percent_of_their_mean_size": 6.8}, "r²SCAN-D4 against ωB97M-V": {"on_each_member's_sign": {"agree": 2, "disagree": 0}, "on_each_pair's_order": {"agree": 1, "disagree": 0}, "mean_difference": 1.2, "mean_absolute_difference_as_percent_of_the_mean_size": 5.1, "mean_absolute_difference_in_changes_between_members_as_percent_of_their_mean_size": 1.2}, "LC-ωPBE-D3(BJ) against ωB97M-V": {"on_each_member's_sign": {"agree": 2, "disagree": 0}, "on_each_pair's_order": {"agree": 1, "disagree": 0}, "mean_difference": -0.1, "mean_absolute_difference_as_percent_of_the_mean_size": 2.6, "mean_absolute_difference_in_changes_between_members_as_percent_of_their_mean_size": 7.5}, "CCSD(T) against ωB97M-V": {"on_each_member's_sign": {"agree": 2, "disagree": 0}, "on_each_pair's_order": {"agree": 1, "disagree": 0}, "mean_difference": 1.5, "mean_absolute_difference_as_percent_of_the_mean_size": 6.4, "mean_absolute_difference_in_changes_between_members_as_percent_of_their_mean_size": 2.5}}}, {"quantity": "the product's shortest bond from the centre to that ligand, in Å", "methods_and_checks": ["B3LYP-D4 in C-PCM water, with no outer waters. Each species' form was chosen by ωB97M-V, allowing for outer waters, and so needn't be its lowest without them, or in another method."], "members": [{"member": "chloride, as Cl⁻", "note": "In [TiCl₃(H₂O)₃]⁺.", "B3LYP-D4": 2.238}, {"member": "fluoride, as F⁻", "note": "In [TiF₃(H₂O)₃]⁺.", "B3LYP-D4": 1.779}]}]}